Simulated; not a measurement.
{"material": "amorphous Sb₂₂Ge₂₀Se₃₁Te₂₇", "family": "infrared chalcogenide glasses", "design": {"base": "Sb", "second": "Ge", "second_percent": 20, "third": "Se", "third_percent": 31, "fourth": "Te", "fourth_percent": 27}, "nominal_atomic_percent": {"Ge": 20.0, "Sb": 22.0, "Se": 31.0, "Te": 27.0}, "method": "One cell of this glass, which learned potentials quenched from the melt and DFT then relaxed. One cell's values scatter about the glass's. The melts were cooled under a load, which was chosen to bring six trial glasses near their measured densities. So fast a quench leaves more disorder than a real glass has, and the composition may really crystallise or unmix. VASP then calculated the cells in r²SCAN+rVV10 at one k-point, without spin. A cell counts as relaxed if no force is over 0.15 eV/Å. A learned potential proposes how the ions follow a strain or a field, and directions in which it slides are pinned. That can leave one cell's modulus a fifth too high. The moduli are Voigt's averages, an upper bound. Neighbours are counted within 0.4 Å of the sum of their covalent radii but not across four-membered rings, and their means are over the atoms. The mean bond length averages each kind of bond's median. The formation energy is from the elements' crystals and molecules, whose runs had their own cutoff and k-meshes, with no correction. The electrons' responses are plain r²SCAN's. The spectrum is of independent electrons on a finer mesh, with the empty bands raised by HSE06's shift. Tauc's line is fitted where α is 100,000 to 400,000 per cm. The index is at 1550 nm, from that spectrum alone. The index leaves out the defects' absorption, below the Tauc gap or under 0.25 eV in r²SCAN. A nearly gapless cell's index can be a fifth from the others'.", "check_against_measurements": {"summary": "Against measurements on chalcogenide films and glasses, this method's mean error, and its root-mean-square error in a change, were: density 3% low and 4% (32 cases, and 1 with no value); Young's modulus 14% low and 20% (32 cases); index 7% high and 11% (18 cases); dielectric constant κ 4% high and 24% (8 cases, and 2 with no value); Tauc gap 22% low and 29% (27 cases). Over amorphous materials of all sorts, they were 1% high and 2% for 50 bond lengths, and 1% high and 13% for 53 coordination numbers. Between like materials the Tauc gap did no better than predicting no change. There were too few cases to judge dielectric constant κ. No formation energy or thermal conductivity was compared.", "properties": {"density": {"bar": "met", "least_change_taken_as_resolved": "10%"}, "Young's modulus": {"bar": "missed, with an error in a change of 20%, against a bar of 13% and 44% for predicting no change", "least_change_taken_as_resolved": "22%"}, "refractive index": {"bar": "missed, with an error in a change of 11%, against a bar of 3.5% and 22% for predicting no change", "least_change_taken_as_resolved": "13%"}, "mean bond length": {"bar": "missed, with an error in a change of 2.7% among films, against a bar of 2% and 22% for predicting no change", "least_change_taken_as_resolved": "4%"}, "mean coordination number": {"bar": "missed, with an error in a change of 13% (15% among films), against a bar of 10% and 69% for predicting no change", "least_change_taken_as_resolved": "17%"}}, "failed": {"Tauc gap, between like materials": "an error in a change of 29%, against a bar of 9% and 24% for predicting no change"}}, "atoms_in_the_cell": {"Ge": 20, "Sb": 22, "Se": 31, "Te": 27}, "density_g_per_cm3": 5.262, "youngs_modulus_gpa": 23.109, "mean_coordination": 2.74, "mean_bond_length_angstrom": 2.681, "formation_energy_ev_per_atom": -0.085, "bulk_modulus_gpa": 18.098, "shear_modulus_gpa": 8.977, "failures": [], "structure_from_the_learned_potential": {"cubic_cell_side_angstrom": 14.66, "positions_angstrom": {"Ge": [[6.749, 12.751, 11.08], [13.029, 9.991, 7.776], [6.784, 9.326, 3.632], [7.184, 14.119, 7.376], [2.272, 10.121, 0.171], [5.813, 8.971, 11.42], [10.535, 3.966, 13.492], [3.737, 2.965, 12.064], [5.228, 7.937, 8.299], [6.307, 10.129, 0.211], [7.108, 2.556, 14.578], [11.773, 7.517, 12.519], [8.465, 3.014, 7.23], [9.488, 0.348, 13.156], [12.421, 8.733, 4.897], [3.989, 7.505, 12.533], [2.266, 3.942, 4.578], [5.101, 2.106, 8.946], [10.472, 13.83, 1.564], [2.889, 3.858, 1.006]], "Sb": [[14.576, 0.874, 10.719], [13.381, 10.548, 11.695], [2.617, 1.437, 8.022], [8.043, 7.042, 6.031], [5.021, 10.484, 7.403], [13.907, 6.22, 1.842], [6.099, 0.183, 0.666], [1.368, 12.69, 6.885], [4.091, 12.888, 3.6], [11.326, 5.069, 9.373], [10.352, 7.829, 1.739], [13.264, 11.162, 1.892], [14.344, 4.376, 12.743], [1.651, 9.224, 9.292], [7.075, 3.315, 3.712], [0.795, 0.532, 4.079], [2.473, 13.993, 13.741], [9.928, 0.217, 4.607], [13.986, 5.635, 5.878], [2.755, 8.049, 1.918], [10.471, 12.054, 7.352], [12.527, 13.077, 12.909]], "Se": [[9.839, 6.225, 12.608], [13.277, 11.093, 5.719], [10.867, 9.831, 3.305], [9.351, 12.387, 5.006], [6.669, 0.355, 9.613], [12.745, 4.294, 0.109], [10.423, 13.661, 11.431], [1.538, 12.487, 4.077], [10.719, 9.456, 7.675], [7.067, 7.757, 9.793], [2.497, 9.796, 6.92], [11.208, 0.936, 0.0], [14.596, 0.276, 6.55], [2.37, 9.401, 12.594], [6.159, 2.611, 6.831], [11.041, 9.478, 11.411], [7.794, 9.649, 5.75], [0.527, 11.806, 0.117], [13.541, 11.706, 9.34], [8.116, 13.473, 14.344], [11.498, 6.048, 3.196], [8.742, 4.443, 9.055], [14.246, 7.989, 8.07], [8.154, 2.198, 12.416], [7.778, 10.746, 1.995], [9.242, 3.823, 5.119], [3.252, 7.18, 9.583], [3.201, 1.776, 4.799], [11.229, 11.752, 0.159], [5.577, 6.375, 6.532], [5.357, 3.88, 10.454]], "Te": [[3.931, 5.232, 3.105], [7.569, 6.853, 3.218], [11.946, 3.015, 11.238], [9.784, 0.754, 7.522], [0.24, 8.451, 3.557], [4.905, 0.416, 12.636], [7.763, 10.183, 12.717], [2.948, 0.518, 1.631], [7.208, 0.458, 3.794], [7.909, 11.752, 8.674], [1.107, 3.217, 9.74], [4.141, 13.578, 6.581], [5.14, 4.247, 14.074], [14.427, 3.689, 3.711], [4.58, 11.138, 10.224], [5.405, 7.721, 0.371], [12.428, 3.643, 7.191], [2.207, 13.971, 9.893], [0.439, 1.267, 13.477], [1.982, 5.226, 6.814], [12.891, 13.76, 2.959], [12.857, 8.376, 0.139], [1.715, 6.067, 14.495], [13.833, 6.689, 11.207], [8.806, 3.745, 1.461], [4.259, 9.832, 4.054], [4.337, 11.831, 0.47]]}}, "structure_relaxed_by_dft": {"cubic_cell_side_angstrom": 14.68, "positions_angstrom": {"Ge": [[6.865, 12.594, 11.295], [13.24, 10.047, 7.772], [6.768, 9.467, 3.692], [7.236, 14.241, 7.423], [2.05, 10.035, 0.342], [5.681, 9.041, 11.522], [10.523, 3.73, 13.492], [3.52, 2.867, 12.016], [5.257, 7.99, 8.398], [6.143, 10.351, 0.314], [6.907, 2.541, 14.621], [11.914, 7.374, 12.601], [8.452, 3.229, 7.292], [9.172, 0.259, 13.292], [12.689, 8.57, 4.94], [3.924, 7.494, 12.633], [2.368, 4.015, 4.497], [5.071, 2.196, 8.849], [10.091, 13.582, 1.598], [3.054, 3.666, 1.11]], "Sb": [[14.249, 1.003, 9.877], [13.35, 10.584, 11.742], [2.609, 1.831, 7.761], [8.18, 7.342, 6.114], [4.964, 10.528, 7.529], [13.873, 5.992, 1.792], [5.544, 0.241, 0.656], [1.35, 12.987, 6.731], [4.429, 13.072, 3.826], [11.339, 5.131, 9.507], [10.457, 7.939, 1.743], [13.083, 11.229, 1.904], [14.356, 3.895, 12.868], [1.697, 9.234, 9.394], [7.427, 2.918, 3.704], [0.933, 0.644, 3.598], [2.207, 13.636, 13.182], [10.863, 0.517, 5.259], [14.162, 5.766, 6.043], [3.091, 7.734, 2.015], [10.645, 12.347, 8.292], [12.242, 12.984, 13.117]], "Se": [[9.967, 6.085, 12.761], [13.88, 10.725, 5.634], [11.02, 9.792, 3.495], [10.728, 12.662, 5.726], [6.402, 0.348, 9.601], [12.665, 3.951, 0.133], [10.109, 13.517, 11.603], [1.823, 12.798, 3.75], [10.885, 9.786, 7.835], [7.062, 7.891, 9.936], [2.479, 9.878, 7.012], [10.918, 0.754, 0.112], [0.022, 0.488, 6.183], [2.242, 9.278, 12.74], [6.177, 2.794, 6.771], [11.12, 9.281, 11.425], [7.781, 9.958, 5.775], [0.282, 11.759, 14.603], [13.84, 11.736, 9.357], [7.783, 13.515, 14.607], [11.428, 5.962, 3.08], [8.69, 4.8, 8.988], [14.229, 7.959, 8.391], [7.902, 2.097, 12.45], [7.777, 10.845, 2.039], [9.307, 4.003, 5.182], [3.304, 7.144, 9.623], [3.309, 1.842, 4.277], [11.008, 11.353, 0.238], [5.725, 6.585, 6.533], [5.21, 3.878, 10.485]], "Te": [[4.228, 5.256, 3.103], [7.634, 7.019, 3.327], [11.722, 2.812, 11.067], [9.695, 0.992, 7.954], [0.274, 8.164, 3.46], [4.733, 0.311, 12.519], [7.68, 10.238, 12.821], [2.354, 0.874, 0.659], [8.385, 0.253, 3.847], [7.862, 11.847, 8.774], [1.148, 3.348, 9.724], [4.184, 13.787, 6.586], [5.013, 4.263, 13.98], [14.474, 3.748, 3.916], [4.506, 11.244, 10.358], [5.475, 7.771, 0.373], [12.552, 3.778, 7.313], [2.067, 14.202, 9.439], [14.451, 0.605, 12.643], [2.248, 5.207, 6.794], [12.731, 13.932, 2.806], [13.016, 8.272, 0.156], [1.638, 5.602, 14.481], [13.953, 6.338, 11.379], [8.705, 3.879, 1.356], [4.21, 9.961, 3.796], [4.052, 12.009, 0.393]]}}, "run_times": ["melt and quench on a learned NEP in LAMMPS, and an anneal on PET-MAD-S 1.6, 6 runs (100 atoms): 968 to 1,120 s each on 4 vCPUs (AMD EPYC).", "r²SCAN+rVV10 relaxation in VASP, 6 runs (100 atoms): 474 to 1,343 s each on 16 vCPUs (AMD EPYC, Intel Xeon).", "r²SCAN response to a field in VASP, 4 runs (100 atoms): 1,144 to 3,136 s each on 16 vCPUs (AMD EPYC, Intel Xeon).", "r²SCAN+rVV10 force constants in VASP, 4 runs (100 atoms): 494 to 716 s each on 16 vCPUs (AMD EPYC, Intel Xeon).", "r²SCAN+rVV10 elastic constants in VASP, 6 runs (100 atoms): 771 to 962 s each on 16 vCPUs (AMD EPYC, Intel Xeon).", "HSE06 levels in VASP, 4 runs (100 atoms): 150 to 224 s each on 16 vCPUs (AMD EPYC, Intel Xeon).", "r²SCAN optical spectrum in VASP, 4 runs (100 atoms): 440 to 1,213 s each on 16 vCPUs (AMD EPYC)."]}